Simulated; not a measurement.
{"formula": "Co2ScSnO6", "space_group": "R3", "property": "surface energy and band edges", "of": {"face": "(1 0 -1 1)", "terminations": ["O, with Sn at 0.45 Å beneath it as cut", "O, with Co at 0.45 Å and O at 0.82 Å beneath it as cut"]}, "method": {"name": "r²SCAN+U (U = 2.3 eV on Co) on a slab", "program": "dft"}, "notes": ["The cut breaks 11.9 Co–O (1.95 to 2.26 Å), 7.9 Sn–O (2.04 to 2.10 Å) and 4.0 Sc–O (2.19 Å) bonds per nm², for the two new faces together.", "The slab's two sides differ, so its energy and stress are their means, and any pair of numbers is in the order of the terminations.", "With a U, the d or f electrons at a face may have several states, and no other was sought.", "The slab is bare and stoichiometric. A learned potential (PET-OMat) chose its cut.", "The values leave out spin–orbit coupling.", "The remaining notes are on the crystal's structure and ground state.", "In our tests on oxides, the gap in r²SCAN with a U missed measured ones by 0.5 eV on average, and was about as often too wide as too narrow.", "r²SCAN+U can choose the wrong magnetic order, or give one to a crystal that really has none."], "caution": "Some of these results are doubtful; see the notes after them.", "structure": {"cell": {"a": 5.152, "c": 13.982}, "sites": [["Co", "3a", 0, 0, 0], ["Co", "3a", 0, 0, 0.4823], ["Sc", "3a", 0, 0, 0.2022], ["Sn", "3a", 0, 0, 0.691], ["O", "9b", -0.0005, 0.2922, 0.0882], ["O", "9b", 0.0069, 0.6392, 0.262]], "relaxed_in": "r²SCAN+U (U = 2.3 eV on Co)", "starting_structure": "a calculated one from the Alexandria database", "slab": {"atoms": 50, "thickness_A": 21.3, "surface_cell": {"a": 5.15, "b": 5.53, "gamma": 117.8}}}, "values": {"mean_surface_energy_J_per_m2": null, "ionisation_energy_eV": null, "electron_affinity_eV": null}, "ground_state": {"method": "r²SCAN+U", "program": "dft", "energy_above_hull_meV_per_atom": 65, "magnetic_order": "ferromagnetic"}, "notes_on_the_results": {"notes": ["Those differ slightly, which adds to the error of any difference between the runs, and can by itself fail a check.", "As cut, the slab has an electric field inside, from a polar cut or from charge that passes between its sides, and it wasn't relaxed. Another termination of this face needn't have one. Such a field tilts a slab's levels, and makes its energy depend on its thickness. So its figures are unreliable, and none is given as a value."], "on_the_method": {"known_error": "None applies, since it gives no value."}}, "run_times": {"this_property": ["The learned potential PET-OMat, first guess at the structure, which DFT may not use (10 atoms): 6 s on 4 vCPUs (Intel Xeon).", "The learned potential PET-OMat, screening and relaxations of candidate slabs, 5 runs (at most 96 atoms): from 94 s (1 face) to 6.3 min (14 faces) on 16 vCPUs, summing to 14 min.", "r²SCAN+U single point, 14 runs (spin-polarised): from 11 s (20 atoms, 54 k-points) to 33 min (50 atoms, 110 k-points, cell with vacuum) on 16 vCPUs, summing to 87 min.", "r²SCAN+U single point, 5 runs (10 atoms, spin-polarised): from 23 s (96 k-points) to 53 s (112 k-points) on 4 vCPUs (Intel Xeon), summing to 3.0 min.", "r²SCAN+U single point, 2 runs (spin-polarised, cell with vacuum): 7.4 min (60 atoms, 12 k-points) and 34 min (50 atoms, 16 k-points) on 16 vCPUs.", "r²SCAN+U single point (120 atoms, 6 k-points, spin-polarised, cell with vacuum): 6.1 h on 32 vCPUs (Intel Xeon).", "r²SCAN+U single point, with its SCF unconverged, 2 runs (50 atoms, 110 k-points, spin-polarised, cell with vacuum): 87 min to 2.9 h each on 32 vCPUs (Intel Xeon).", "r²SCAN+U single point, with its SCF unconverged (120 atoms, 6 k-points, spin-polarised, cell with vacuum): 45 min on 16 vCPUs (AMD EPYC).", "r²SCAN+U single point, out of memory (50 atoms, 110 k-points, spin-polarised, cell with vacuum): 10 s on 32 vCPUs (Intel Xeon).", "r²SCAN+U single point, unfinished (120 atoms, 48 k-points, spin-polarised, cell with vacuum): 54 min on 32 vCPUs (Intel Xeon).", "r²SCAN+U relaxation in a fixed cell, 3 runs (spin-polarised): from 10 s (10 atoms, 120 k-points, 5 steps) to 3.5 min (40 atoms, 9 k-points, cell with vacuum, 12 steps) on 16 vCPUs (AMD EPYC), summing to 5.5 min.", "r²SCAN+U single point with band energies (60 atoms, 12 k-points, bands at 29 k-points, spin-polarised, cell with vacuum): 4.9 min on 16 vCPUs (Intel Xeon).", "r²SCAN+U single point with band energies (10 atoms, 4×4×4 k-mesh, bands at 1 k-point, spin-polarised): 16 s on 4 vCPUs (Intel Xeon).", "HSE06 single point with band energies (10 atoms, 4×4×4 k-mesh, bands at 1 k-point, spin-polarised): 31 s on 16 vCPUs (AMD EPYC).", "HSE06 single point, with its SCF unconverged, 2 runs (40 atoms, 6 k-points, spin-polarised, cell with vacuum): 2.5 to 7.4 min each on 16 vCPUs (AMD EPYC).", "Together these used 422 vCPU-hours.", "These runs were for 7 cuts of its faces together."]}}